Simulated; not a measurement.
{"formula": "Mn(NO3)2", "space_group": "Pa-3", "property": "effective masses", "method": {"name": "r²SCAN+U without spin–orbit coupling or phonons, as the bare bands' conductivity masses, averaged over each edge's carriers at 300 K", "program": "The DFT code and BoltzTraP2 26.3.1"}, "notes": ["The distance to the next band is the least at one k-point, among the states within 0.1 eV of the edge.", "The masses are averaged over magnetic domains.", "The moments are held in their order, which a real crystal may have lost at 300 K. Another order, even of nearly the same energy, can halve or double a heavy mass.", "These masses can depend strongly on the U, and with the same U two codes differed by a quarter in one of our tests. Real carriers in such a crystal may hop as small polarons, which are left out.", "The remaining notes are on the crystal's structure and ground state.", "In our tests on oxides of divalent Mn or Ni, the gap in r²SCAN with a U was mostly too narrow, by up to 1.8 eV.", "r²SCAN+U can choose the wrong magnetic order, or give one to a crystal that really has none."], "caution": "Some of these results are doubtful; see the notes after them.", "structure": {"cell": {"a": 7.664}, "sites": [["Mn", "4a", 0, 0, 0], ["N", "8c", 0.3268, 0.3268, 0.3268], ["O", "24d", 0.0534, 0.7168, 0.3172]], "relaxed_in": "r²SCAN+U (U = 1.7 eV on Mn)", "starting_structure": "a measured one from the Crystallography Open Database"}, "values": {"electron_mass_mₑ": 7.2, "electron_density_of_states_mass_mₑ": 11, "effective_density_of_conduction_states_at_300_K_per_cm3": 9.7e+20, "conduction_bottom_at": "M", "distance_to_the_next_conduction_band_of_its_spin_eV": 0.0, "hole_mass_mₑ": 5.2, "hole_density_of_states_mass_mₑ": 5.7, "effective_density_of_valence_states_at_300_K_per_cm3": 3.4e+20, "valence_top_at": "X", "distance_to_the_next_valence_band_of_its_spin_eV": 0.0}, "ground_state": {"method": "r²SCAN+U", "program": "dft", "energy_above_hull_meV_per_atom": 0, "magnetic_order": "antiferromagnetic"}, "notes_on_the_results": {"notes": ["Two bands of one spin meet at the conduction bottom.", "The remaining notes are on the crystal's structure and ground state.", "Its volume ends 6% larger than in the measured structure from which it began, which is beyond the usual error."], "on_the_method": {"known_error": "We have no test on magnets or on bands as narrow as its electrons' and holes', whose masses depend strongly on the functional and the U, and whose real carriers often hop as small polarons."}}, "run_times": {"this_property": ["r²SCAN+U single point with band energies, 6 runs (36 atoms, 5×5×5 k-mesh, spin-polarised): from 36 s (bands at 1 k-point) to 2.1 min (bands at 320 k-points) on 16 vCPUs (AMD EPYC), summing to 8.6 min.", "BoltzTraP2, band interpolation and Boltzmann transport (36 atoms, 24 bands, 555 irreducible k-points): 7 s on 4 vCPUs (AMD EPYC).", "Together these used 2.3 vCPU-hours."]}}